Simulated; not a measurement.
{"formula": "CsHgGeSe3", "space_group": "C2/m", "property": "effective masses", "method": {"name": "r²SCAN+rVV10 without spin–orbit coupling or phonons, as the bare bands' conductivity masses, averaged over each edge's carriers at 300 K", "program": "The DFT code and BoltzTraP2 26.3.1", "known_error": "In our tests against HSE06 with spin–orbit coupling, r²SCAN's mean masses were 8% off for the electrons of 12 semiconductors and 13% off for the holes of nine, which were mostly too light."}, "notes": ["A carrier's mass is the harmonic mean over directions.", "The distance to the next band is the least at one k-point, among the states within 0.1 eV of the edge.", "Spin–orbit coupling on its heavy atoms can change the masses markedly.", "Coordinates of k are in the reciprocal axes of the conventional cell.", "The remaining notes are on the crystal's structure and ground state.", "The gap in r²SCAN+rVV10 is typically 20 to 30% too narrow, by our tests."], "structure": {"cell": {"a": 12.813, "b": 7.659, "c": 8.173, "beta": 106.6}, "sites": [["Cs", "4i", 0.1666, 0, 0.7245], ["Hg", "4g", 0, 0.2596, 0], ["Ge", "4i", 0.4963, 0, 0.6479], ["Se", "4i", 0.3386, 0, 0.1425], ["Se", "8j", 0.1, 0.2427, 0.313]], "relaxed_in": "r²SCAN+rVV10", "starting_structure": "a calculated one from the Alexandria database"}, "values": {"electron_mass_mₑ": 0.48, "electron_masses_by_direction_mₑ": {"along b": 0.3, "at 4° from c": 0.4, "at 4° from the normal to the bc plane": 2.7}, "electron_density_of_states_mass_mₑ": 0.9, "effective_density_of_conduction_states_at_300_K_per_cm3": 2.1e+19, "conduction_bottom_at": "zone-boundary point k = (1, 0, −0.5)", "distance_to_the_next_conduction_band_eV": 0.53, "hole_mass_mₑ": 1.7, "hole_masses_by_direction_mₑ": {"at 7° from the normal to the bc plane": 1.1, "along b": 1.4, "at 7° from c": 5.6}, "hole_density_of_states_mass_mₑ": 2.0, "effective_density_of_valence_states_at_300_K_per_cm3": 7.1e+19, "valence_top_at": "Γ", "distance_to_the_next_valence_band_eV": 0.0}, "ground_state": {"method": "r²SCAN+rVV10", "program": "dft", "energy_above_hull_meV_per_atom": 39, "magnetic_order": "none"}, "run_times": {"this_property": ["r²SCAN+rVV10 single point with band energies, 6 runs (12 atoms, 24 k-points): from 8 s (bands at 46 k-points) to 44 s (bands at 320 k-points) on 16 vCPUs, summing to 2.0 min.", "r²SCAN+rVV10 single point with band energies (12 atoms, 24 k-points, bands at 1 k-point): 12 s on 4 vCPUs (Intel Xeon).", "BoltzTraP2, band interpolation and Boltzmann transport (12 atoms, 6 bands, 804 irreducible k-points): 27 s on 4 vCPUs (AMD EPYC).", "Together these used 35 vCPU-minutes."]}}